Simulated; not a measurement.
{"formula": "PbUO2(SeO3)2", "space_group": "Pmc2_1", "property": "point defect", "of": {"defect": "U vacancy"}, "method": {"name": "r²SCAN supercell at one k-point, searched from several starting structures in PBEsol, corrected for its size, and set against HSE06's band edges", "program": "VASP 6.6.1, with our DFT code for the band edges and the permittivity, and pydefect 0.10.1 for the correction"}, "notes": ["Charges from +4 to −6 were calculated, in a supercell of 96 atoms whose images lie 11.8 Å apart. There, at one mean-value k-point, away from Γ, VASP relaxed 82 defect structures with PBEsol, and then, with r²SCAN, the best at each charge that the defect held. A relaxation stops, often at its first step in the second functional, once it is predicted to gain under 4 meV more in the first or 8 meV in the second, and that gain is counted. One that runs out of steps may have up to 50 meV left. The size correction (after Kumagai and Oba) uses a static permittivity of 8.1 to 18.6 by axis.", "The band edges are HSE06's, by our DFT code, 3.5 eV apart. Aligned by the mean electrostatic potential, HSE06's valence-band top lies 0.44 eV below r²SCAN's, and its conduction-band bottom 0.94 eV above r²SCAN's, whose gap is 2.16 eV with the supercell's settings. These values leave out spin–orbit coupling, which narrows the ground state's gap by 0.19 eV. Unless it is said below, a deep level stays put while those edges move, so its depth changes by that edge's shift.", "Each charge's spin was chosen at a k-point that splits degenerate levels, and in PBEsol unless another came close there, so a higher one may be the true one. Only the nearest neighbours are listed, so longer bonds may be left out.", "The remaining notes are on the crystal's structure and ground state.", "Where empty 5f levels set the gap, that in r²SCAN can be far narrower than a hybrid functional's, and we haven't tested it against measurement.", "With spin–orbit coupling a gap in r²SCAN is usually too narrow, so it needn't be nearer the real one than the gap without."], "caution": "Some of these results are doubtful; see the notes after them.", "values": {"stable_charges": null, "transition_levels": null, "formation_energy_with_fermi_level_at_valence_band_top_eV": null, "formation_energy_with_fermi_level_in_mid_gap_eV": null}, "structure": {"cell": {"a": 11.955, "b": 5.922, "c": 11.464}, "sites": [["Pb", "2a", 0, 0.0082, 0], ["Pb", "2b", 0.5, 0.4377, 0.2003], ["U", "4c", 0.2481, 0.5039, 0.4454], ["Se", "2a", 0, 0.3531, 0.2516], ["Se", "2b", 0.5, 0.1043, 0.9326], ["Se", "4c", 0.2677, 0.1391, 0.669], ["O", "2a", 0, 0.0893, 0.1995], ["O", "2b", 0.5, 0.1993, 0.7948], ["O", "4c", 0.1073, 0.3318, 0.3503], ["O", "4c", 0.1529, 0.3249, 0.0313], ["O", "4c", 0.1652, 0.1975, 0.5692], ["O", "4c", 0.2197, 0.2508, 0.7951], ["O", "4c", 0.3463, 0.3406, 0.3589], ["O", "4c", 0.3518, 0.3509, 0.6135], ["O", "4c", 0.3902, 0.245, 0.9969]], "relaxed_in": "r²SCAN", "starting_structure": "a measured one from the Crystallography Open Database"}, "ground_state": {"method": "r²SCAN", "program": "our DFT code", "energy_above_hull_meV_per_atom": 0, "magnetic_order": "none"}, "notes_on_the_results": {"notes": ["The defect's levels aren't settled, since at a charge of −6 a run didn't finish or didn't settle, and at a charge of +4, +3 and −4 the whole cell rearranged. Started from the same rearrangement, the perfect supercell gains nothing that matters in PBEsol, so the rearrangement is the defect's own, and reaches too far for this cell.", "The study goes on without counting those runs of the defect, so none of the numbers below is settled. That leaves no calculated state at a charge of +3 and −6, though one there may be stable. It may lie far lower, so any formation energy below may be far too high, and any charge beyond those that were calculated is a guess. As the Fermi level rises through the gap, the defect's charge goes from +4 to +1, then −1, then −2, then −4. (+4/+1) isn't settled: at a charge of +3, a state that holds its electron may be missing. Whatever that state's energy, the charges +4 and +2 cross 0.43 eV above the valence-band top and 3.12 eV below the conduction-band bottom. The charge of +1 may not be stable at all, since the state at a charge of +3 may lie lower. (+1/−1) lies 1.06 eV above the valence-band top and 2.49 eV below the conduction-band bottom. It takes more than one electron at once (negative U), and there the charge 0 lies 0.39 eV higher. (−1/−2) lies 1.34 eV above the valence-band top and 2.21 eV below the conduction-band bottom. (−2/−4) lies 2.85 eV above the valence-band top and 0.70 eV below the conduction-band bottom. It takes more than one electron at once (negative U), and there the charge −3 lies 0.83 eV higher.", "At a charge of −4, one O atom nearby moves 1.4 Å away from the site, and then has 1 Se at 1.69 Å, while 4 other O atoms move 0.8 to 1.0 Å, and two O have formed a bond of 1.46 Å. At a charge of −2, with two unpaired electrons and 96% of the atoms' spin on two O, one O atom nearby moves 2.8 Å, into the empty site, and then has 1 Se at 1.63 Å, while one other O atom moves 2.6 Å, and two O have formed a bond of 1.22 Å. At a charge of −1, with one unpaired electron and 64% of the atoms' spin on two O, one O atom nearby moves 2.8 Å, into the empty site, and then has 1 Se at 1.63 Å, while one other O atom moves 2.6 Å, and two O have formed a bond of 1.22 Å. At a charge of +1, with one unpaired electron and 78% of the atoms' spin on two O, one O atom nearby moves 2.2 Å, into the empty site, and then has 1 O at 1.22 Å, while one other O atom moves 1.8 Å, and 4 atoms have between them formed 2 O–O bonds of 1.22 to 1.33 Å. At a charge of +4, one O atom nearby moves 3.4 Å, into the empty site, and then has 2 O at 1.29 to 1.53 Å.", "Formation energy, not settled: 5.20 eV with the Fermi level in mid-gap (4.16 eV at the valence-band top and 0.26 eV at the conduction-band bottom), under the conditions of growth that favour the defect most, with a chemical potential, counted from the element at 0 K, of −10.14 eV for U, in equilibrium with O₂ gas at 1000 K and 1 bar and solid PbSe₂O₅ from the Materials Project. Under the conditions that favour it least, it costs 1.04 eV more.", "At a charge of +1 the defect can capture an electron from the conduction-band bottom, which frees 2.10 eV. Its luminescence isn't settled, since the run at a charge of 0 with the atoms held didn't finish. This capture is at the level (+1/0), 1.45 eV above the valence-band top and 2.10 eV below the conduction-band bottom. That isn't among the levels above, since the state at a charge of 0 misses being stable by 0.39 eV where it comes nearest. In that state, one O atom nearby moves 2.5 Å, into the empty site, and then has 2 O at 1.43 to 1.47 Å, while one other O atom moves 1.9 Å away from the site.", "At a charge of +4, +3, +2, +1, −2, −3, −4 and −6 at least one starting structure didn't settle, or rearranged the whole cell, and is left out. At a charge of −4 or above, the vacancy's holes can bond the anions around it in many ways. So further starting structures brought those anions together, or moved one towards the empty site. The most promising new structures, if any, were also relaxed in r²SCAN, and count where it finds them clearly lower. A still lower one isn't ruled out. Much of the conduction-band bottom lies on U, whose 5f levels r²SCAN misplaces, so the defect's levels are less sure than usual.", "These further numbers aren't settled. States at a charge of +4, +3 and −4 aren't counted, since the whole cell rearranged. If they are counted, then by r²SCAN's own states, at +4, +3, +2, +1, 0, −1, −2, −3 and −4, (+4/+3) lies 0.03 eV above the valence-band top, (+3/+1) lies 0.95 eV above the valence-band top and (−2/−4) lies 0.85 eV below the conduction-band bottom.", "The remaining notes are on the crystal's structure and ground state.", "The ground state's band edges weren't searched for again with spin–orbit coupling, so its gap with that may be too wide."], "on_the_method": {"known_error": "This sort of defect wasn't checked systematically, but donors' levels deeper than 0.1 eV were 0.4 eV from measured ones on average, and anion vacancies' 0.6 eV; formation energies were 0.5 eV off for Schottky and Frenkel pairs, nearly all in halides, and a like calculation of neutral oxygen vacancies was 0.8 eV off."}}, "run_times": {"this_property": ["Our DFT code, r²SCAN single point (48 atoms, 12 k-points): 48 s on 4 vCPUs (AMD EPYC).", "Our DFT code, HSE06 single point (48 atoms, 8 k-points): 4.3 min on 32 vCPUs (AMD EPYC).", "Our DFT code, r²SCAN single point with band energies (48 atoms, 45 k-points, bands at 4 k-points): 28 s on 16 vCPUs (AMD EPYC).", "Our DFT code, r²SCAN DFPT Γ-point phonons, permittivity and Born charges with their ground state (48 atoms, 24 k-points, 96-point k-mesh for the field's response in a reduced basis): 5.6 h on 16 vCPUs (AMD EPYC).", "pydefect, finite-size charge corrections, 83 runs: 2 to 4 s each on 4 vCPUs, summing to 3.4 min.", "Its runs, timed or not, include those on the perfect crystal, and any on an element, but not those behind its hull of competing phases."]}}